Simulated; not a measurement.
{"series": "AlH(CH3)2* → AlH(CH3)* + CH3* on θ-CuAl₂(001)", "what_changes": "the layer that covers the face", "about": "These values are gathered from the members' own records, and the series may have further members that aren't given here. A pair of members is compared in the methods that have both. The methods disagree on it if two put it in opposite orders, each by more than any stated margin, and it's otherwise too close to tell if one is within that margin. Signs are counted likewise. A percentage is null where the mean size is within the margin. Agreement between methods doesn't show that they're right.", "quantities": [{"quantity": "the top above the free molecule, in eV", "methods_and_checks": ["Plane-wave PAW DFT. rev-vdW-DF2 made the structures and vibrations, from starts that learned potentials proposed, and r²SCAN+rVV10, optB88-vdW and RPBE are single points on those structures. optB88-vdW is close kin to rev-vdW-DF2, so their agreement shows little. RPBE has no dispersion, so it binds large fragments too weakly, to the slab and to each other. A star marks what is adsorbed. Energies are electronic, with no zero-point energy unless they say so. PET-MAD ran with D3 dispersion. A covered cell keeps its whole layer, and no barrier to getting through that is counted. Against 15 barriers of small molecules on Ru, Rh, Ir and NiAl, derived from measurements (three are those of functionals that match molecular beams, one of them RPBE), the mean absolute error was 0.41 eV (46% of the mean size) in rev-vdW-DF2, 0.50 (55%) in r²SCAN+rVV10, 0.35 (39%) in optB88-vdW and 0.16 (18%) in RPBE. On average rev-vdW-DF2 put the 7 from the gas 0.56 eV (77%) too low, the 5 splittings on the surface 0.29 eV (31%) too low and the 3 recombinations 0.28 eV (22%) too high. In rev-vdW-DF2, 29 differences between them of over 0.2 eV (0.87 on average) were 58% off, and 86% had the right sign. So rev-vdW-DF2 missed our pass mark (0.2 eV and 25%, with differences under 50% off and 85% right in sign). RPBE met it. Trends between faces are barely tested. No measured case had a halogen, a precursor or a large ligand, or was on Mo or a silicide. That check is of clean faces. Among spectators only two values were checked, water's binding among O on Ru and CO's barrier to burning among O on Rh (with 0.44 of a layer, against the measured 0.5), and the mean absolute error was 0.18 eV (20% of the mean size) in rev-vdW-DF2, 0.33 (37%) in r²SCAN+rVV10, 0.18 (21%) in optB88-vdW and 0.27 (30%) in RPBE. These are too few for a pass."], "members": [{"member": "none", "rev-vdW-DF2": -1.36, "r²SCAN+rVV10": -1.61, "optB88-vdW": -1.34, "RPBE": -0.69}, {"member": "iPr-amd*, 2 in the cell, or 1.1 a nm² (iPr-amd is N,N'-diisopropylacetamidinate, C8H17N2)", "rev-vdW-DF2": -1.35, "r²SCAN+rVV10": -1.57, "optB88-vdW": -1.38, "RPBE": -0.34}, {"member": "Me-amd*, 4 in the cell, or 2.2 a nm² (Me-amd is N,N'-dimethylacetamidinate, C4H9N2)", "note": "Its own record lists doubts. ", "r²SCAN+rVV10": -1.66, "optB88-vdW": -1.59, "RPBE": -0.19}, {"member": "acac*, 4 in the cell, or 2.2 a nm² (acac is acetylacetonate, C5H7O2)", "note": "Its own record lists doubts.", "rev-vdW-DF2": -1.39, "r²SCAN+rVV10": -1.6, "optB88-vdW": -1.44, "RPBE": -0.35}, {"member": "dmap*, 4 in the cell, or 2.2 a nm² (dmap is 1-dimethylamino-2-propoxide, C5H12NO)", "note": "Its own record lists doubts. ", "r²SCAN+rVV10": -0.71, "optB88-vdW": -0.61, "RPBE": 0.94}, {"member": "hfac*, 4 in the cell, or 2.2 a nm² (hfac is hexafluoroacetylacetonate, C5HO2F6)", "note": "Its own record lists doubts.", "rev-vdW-DF2": -1.17, "r²SCAN+rVV10": -1.45, "optB88-vdW": -1.34, "RPBE": 0.07}, {"member": "(Cp)*, 7 in the cell, or 3.8 a nm² (Cp is cyclopentadienyl, C5H5)", "note": "Its own record lists doubts. ", "rev-vdW-DF2": 0.49, "r²SCAN+rVV10": 0.38, "optB88-vdW": 0.35, "RPBE": 1.88}, {"member": "CH3*, 10 in the cell, or 6.8 a nm²", "note": "Its own record lists doubts. ", "rev-vdW-DF2": -0.29, "r²SCAN+rVV10": -0.76, "optB88-vdW": -0.21, "RPBE": 1.2}, {"member": "I*, 10 in the cell, or 6.8 a nm²", "note": "Its own record lists doubts.", "rev-vdW-DF2": -0.15, "r²SCAN+rVV10": -0.19, "optB88-vdW": -0.19, "RPBE": 1.22}, {"member": "Cl*, 14 in the cell, or 9.6 a nm²", "note": "Its own record lists doubts. ", "r²SCAN+rVV10": -0.08, "optB88-vdW": -0.14, "RPBE": 0.99}, {"member": "Al*, 23 in the cell, or 15.7 a nm²", "rev-vdW-DF2": -1.01, "r²SCAN+rVV10": -1.25, "optB88-vdW": -0.98, "RPBE": -0.4}, {"member": "Cu*, 32 in the cell, or 21.9 a nm²", "note": "Its own record lists doubts. ", "r²SCAN+rVV10": -2.69, "optB88-vdW": -1.55, "RPBE": -0.36}]}]}